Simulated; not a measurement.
{"formula": "VW4Cr5", "space_group": "P4/mmm", "property": "relaxed structure and formation energy", "method": {"name": "r²SCAN", "program": "dft", "known_error": "On magnetic metals in our tests, it missed measured formation enthalpies by 0.08 eV per atom and volumes by 2% on average. Its competing phases and elements may have used any of our builds. Put on one zero, their energies agreed within 0.13 meV per atom in nine of ten, but about one magnetic run in fifty ended in another state."}, "notes": ["A learned potential took the relaxation's first steps, and DFT finished it. No distortion of lower symmetry was looked for, except any that an order of spins or orbitals brings, so the crystal may be unstable against one.", "The values with spin–orbit coupling rest on a further run, with no atom moved and the spins started along c. All the others leave it out.", "The hull is built from a list of measured and predicted phases of these elements, in the same method. Most of those were relaxed by a learned potential and then loosely by DFT, which in a few left the potential's cell as it was.", "In our tests the cohesive energies of 22 transition metals missed by 0.4 eV per atom on average, and a compound carries its elements' errors in proportion.", "The states at the Fermi level are averaged over about 0.1 eV.", "A label such as W1 counts that element's sites, in the structure's order.", "The formation energy is relative to bcc V, bcc W and antiferromagnetic bcc Cr.", "Our list of phases has no other structure of this formula, so none was compared.", "r²SCAN puts the magnetic metals Cr, Fe and Co too low in energy beside many of their compounds, so one that has been made can seem unstable, most of all where that element is among its competing phases. In our tests, the formation energies of CoSb, Co₂P, Zr₂Co, HfCo₂, FeGe, FeSi and Cr₃Si lay about 0.1 to 0.2 eV per atom above measured ones, but those of Pt's alloys with Cr or Fe (CrPt₃, FePt, FePt₃ and Fe₃Pt) lay about as far below.", "r²SCAN can give a metal moments that are too large, or that the real one lacks, and can choose the wrong order."], "structure": {"cell": {"a": 3.001, "c": 14.973}, "sites": [["V", "1a", 0, 0, 0], ["W", "2g", 0, 0, 0.1977], ["W", "2g", 0, 0, 0.3993], ["Cr", "1d", 0.5, 0.5, 0.5], ["Cr", "2h", 0.5, 0.5, 0.0972], ["Cr", "2h", 0.5, 0.5, 0.2986]], "relaxed_in": "r²SCAN", "before_relaxation": {"source": "a calculated one from the Alexandria database", "space_group": "P4/mmm", "cell": {"a": 3.012, "c": 15.034}, "sites": [["V", "1a", 0, 0, 0], ["W", "2g", 0, 0, 0.1958], ["W", "2g", 0, 0, 0.3986], ["Cr", "1d", 0.5, 0.5, 0.5], ["Cr", "2h", 0.5, 0.5, 0.0961], ["Cr", "2h", 0.5, 0.5, 0.298]]}}, "values": {"formation_energy_eV_per_atom": 0.107, "energy_above_hull_meV_per_atom": 147, "cohesive_energy_eV_per_atom": 5.29, "band_gap_eV": 0.0, "states_at_fermi_level_per_eV_per_atom": 0.34, "unenhanced_sommerfeld_coefficient_mJ_per_K2_per_mol_of_atoms": 0.8, "density_g_per_cm3": 12.88, "volume_Å3_per_atom": 13.49, "magnetic_order": "ferrimagnetic", "kind_of_order_is_decided_in_this_method": true, "net_moment_μB_per_formula_unit": 1.04, "formation_energy_with_spin_orbit_eV_per_atom": 0.112, "band_gap_with_spin_orbit_eV": 0.0, "states_at_fermi_level_with_spin_orbit_per_eV_per_atom": 0.34, "dimensions_of_bonding": 3, "is_polar": false, "nearest_neighbours_Å": {"V–Cr": 2.57, "W–Cr": 2.6}, "neighbours": {"V": "8 Cr at 2.57 Å, 2 W at 2.96 Å and 4 V at 3.00 Å", "W1": "8 Cr (4 at 2.60 and 4 at 2.61 Å), 1 V at 2.96 Å and 5 W (4 at 3.00 and 1 at 3.02 Å)", "W2": "8 Cr at 2.60 Å and 6 W (4 at 3.00 and 2 at 3.02 Å)", "Cr1": "8 W at 2.60 Å and 6 Cr (4 at 3.00 and 2 at 3.02 Å)", "Cr2": "4 V at 2.57 Å, 4 W at 2.60 Å and 6 Cr (1 at 2.91, 4 at 3.00 and 1 at 3.02 Å)", "Cr3": "8 W (4 at 2.60 and 4 at 2.61 Å) and 6 Cr (4 at 3.00 and 2 at 3.02 Å)"}, "lowest_mixture_of_other_formulas": [{"formula": "Cr", "share_of_atoms": 0.5}, {"formula": "V2W7", "space_group": "P-3m1", "share_of_atoms": 0.386, "formation_energy_eV_per_atom": -0.087, "structure_is_by_analogy": true}, {"formula": "VW7", "space_group": "P4/mmm", "share_of_atoms": 0.114, "formation_energy_eV_per_atom": -0.056, "structure_is_from": "OQMD"}], "energy_above_that_mixture_meV_per_atom": 147}, "run_times": {"relaxation_and_ground_state": ["The learned potential PET-OMat, first guess at the structure, which DFT may not use (10 atoms): 10 s on 4 vCPUs (AMD EPYC).", "r²SCAN single point, 2 runs (10 atoms, spin-polarised): 27 s (64 k-points) and 42 s (256 k-points, light settings) on 4 vCPUs (AMD EPYC).", "r²SCAN single point, 18 runs (20 atoms, spin-polarised, light settings): from 46 s to 4.3 min (both of those: 144 k-points) on 16 vCPUs (AMD EPYC), summing to 36 min.", "r²SCAN relaxation, 3 runs (10 atoms, spin-polarised): from 15 s (324 k-points, 5 steps) to 21 s (288 k-points, 8 steps) on 16 vCPUs (AMD EPYC), summing to 55 s.", "r²SCAN single point, 25 runs (10 atoms): from 11 s (288 k-points, light settings) to 39 s (676 k-points, spin-polarised) on 4 vCPUs (AMD EPYC), summing to 10 min.", "r²SCAN single point with band energies (10 atoms, 676 k-points, bands at 169 k-points, spin-polarised): 26 s on 16 vCPUs (AMD EPYC).", "r²SCAN single point with density of states (10 atoms, 162 k-points, 1,296-point k-mesh for the density of states, spin-polarised): 13 s on 16 vCPUs (AMD EPYC).", "r²SCAN+SOC single point with density of states (10 atoms, 162 k-points, 1,296-point k-mesh for the density of states): 36 s on 16 vCPUs (AMD EPYC).", "Together these used 11 vCPU-hours."]}}